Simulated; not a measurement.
{"formula": "HfTiAgAu", "space_group": "P4mm", "property": "relaxed structure and formation energy", "method": {"name": "r²SCAN", "program": "our DFT code", "known_error": "On alloys and other crystals with few anions or none in our tests, it missed measured formation enthalpies by 0.05 eV per atom and volumes by 1.5% on average. Its competing phases and elements may have used any of our builds. Put on one zero, their energies agreed within 0.13 meV per atom in nine of ten, but about one magnetic run in fifty ended in another state."}, "notes": ["A learned potential took the relaxation's first steps, and DFT finished it. No distortion of lower symmetry was looked for, except any that an order of spins or orbitals brings, so the crystal may be unstable against one.", "The values with spin–orbit coupling rest on a further run, with no atom moved and the spins started along c. All the others leave it out. In our tests on six compounds, our DFT code and VASP differed by 0.01 eV per atom on average in the coupling's effect on the formation energy.", "The hull is built from a list of measured and predicted phases of these elements, in the same method. Most of those were relaxed by a learned potential and then loosely by DFT, which in a few left the potential's cell as it was.", "In our tests the cohesive energies of 22 transition metals missed by 0.4 eV per atom on average, and a compound carries its elements' errors in proportion.", "The states at the Fermi level are averaged over about 0.1 eV.", "The formation energy is relative to hcp Hf, ω-Ti (lower in r²SCAN than its usual form), fcc Ag and fcc Au.", "Our list of phases has no other structure of this formula, so none was compared."], "caution": "Some of these results are doubtful; see the notes after them.", "structure": {"cell": {"a": 3.407, "c": 6.258}, "sites": [["Hf", "1a", 0, 0, 0], ["Ti", "1b", 0.5, 0.5, 0.2806], ["Ag", "1a", 0, 0, 0.5065], ["Au", "1b", 0.5, 0.5, 0.7585]], "relaxed_in": "r²SCAN", "before_relaxation": {"source": "a calculated one from the Alexandria database", "space_group": "P4mm", "cell": {"a": 3.419, "c": 6.307}, "sites": [["Hf", "1a", 0, 0, 0], ["Ti", "1b", 0.5, 0.5, 0.2762], ["Ag", "1a", 0, 0, 0.5025], ["Au", "1b", 0.5, 0.5, 0.7584]]}}, "values": {"formation_energy_eV_per_atom": -0.306, "energy_above_hull_meV_per_atom": 39, "cohesive_energy_eV_per_atom": 4.64, "band_gap_eV": 0.0, "states_at_fermi_level_per_eV_per_atom": 0.55, "unenhanced_sommerfeld_coefficient_mJ_per_K2_per_mol_of_atoms": 1.29, "density_g_per_cm3": 12.14, "volume_Å3_per_atom": 18.16, "magnetic_order": "antiferromagnetic", "kind_of_order_is_decided_in_this_method": true, "net_moment_μB_per_formula_unit": 0.0, "formation_energy_with_spin_orbit_eV_per_atom": -0.32, "band_gap_with_spin_orbit_eV": 0.0, "states_at_fermi_level_with_spin_orbit_per_eV_per_atom": 0.54, "dimensions_of_bonding": 3, "is_polar": true, "nearest_neighbours_Å": {"Ti–Ag": 2.79, "Hf–Au": 2.84}, "neighbours": {"Hf": "4 Au at 2.84 Å, 4 Ti at 2.98 Å, 2 Ag at 3.09 and 3.17 Å and 4 Hf at 3.41 Å", "Ti": "4 Ag at 2.79 Å, 4 Hf at 2.98 Å, 2 Au at 2.99 and 3.27 Å and 4 Ti at 3.41 Å", "Ag": "4 Ti at 2.79 Å, 4 Au at 2.88 Å and 2 Hf at 3.09 and 3.17 Å", "Au": "4 Hf at 2.84 Å, 4 Ag at 2.88 Å and 2 Ti at 2.99 and 3.27 Å"}, "shortest_distances_of_other_pairs_Å": {"Ag–Ag": 3.41, "Au–Au": 3.41}, "lowest_mixture_of_other_formulas": [{"formula": "Ti3Au", "space_group": "Pm-3n", "share_of_atoms": 0.333, "formation_energy_eV_per_atom": -0.387, "structure_is_from": "the Materials Project"}, {"formula": "Hf2AgAu", "space_group": "Pmma", "share_of_atoms": 0.333, "formation_energy_eV_per_atom": -0.355, "structure_is_from": "OQMD"}, {"formula": "HfAu", "space_group": "P4/nmm", "share_of_atoms": 0.167, "formation_energy_eV_per_atom": -0.584, "structure_is_from": "the Materials Project"}, {"formula": "Ag", "share_of_atoms": 0.167}], "energy_above_that_mixture_meV_per_atom": 39}, "notes_on_the_results": {"notes": ["Only some starts reach its moments, and DFT often gives such a metal moments that the real one lacks, so this one's may not be real."]}, "run_times": {"relaxation_and_ground_state": ["The learned potential PET-MAD, first guess at the structure, which DFT may not use (4 atoms): 15 s on 4 vCPUs (AMD EPYC).", "Our DFT code, r²SCAN single point, 13 runs: from 7 s (4 atoms, 432 k-points, light settings) to 34 s (8 atoms, 216 k-points, spin-polarised, light settings) on 4 vCPUs (AMD EPYC), summing to 3.4 min.", "Our DFT code, r²SCAN single point (8 atoms, 1,568 k-points, spin-polarised): 44 s on 16 vCPUs (AMD EPYC).", "Our DFT code, r²SCAN relaxation, 2 runs (4 atoms, 512 k-points): 14 s (4 steps) and 16 s (5 steps) on 4 vCPUs (AMD EPYC).", "Our DFT code, r²SCAN relaxation, 3 runs: from 15 s (4 atoms, 2,800 k-points, 4 steps) to 22 s (8 atoms, 256 k-points, spin-polarised, 5 steps) on 16 vCPUs (AMD EPYC), summing to 53 s.", "Our DFT code, r²SCAN single point with band energies (8 atoms, 1,568 k-points, bands at 153 k-points, spin-polarised): 47 s on 16 vCPUs (AMD EPYC).", "Our DFT code, r²SCAN single point with density of states (8 atoms, 147 k-points, 1,176-point k-mesh for the density of states, spin-polarised): 17 s on 16 vCPUs (AMD EPYC).", "Our DFT code, r²SCAN+SOC single point with density of states (8 atoms, 147 k-points, 1,176-point k-mesh for the density of states): 34 s on 16 vCPUs (AMD EPYC).", "Together these used 68 vCPU-minutes."]}}